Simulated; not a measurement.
{"formula": "BaSi", "space_group": "Cmcm", "property": "electric field gradients and quadrupole couplings", "method": {"name": "r²SCAN", "program": "dft", "known_error": "In our tests on 74 crystals, 83 quadrupole couplings of various elements lay typically 10% from the measured ones, and within 25% four times in five, though small ones can be far off."}, "notes": ["The gradients are for atoms at rest. Vzz is the tensor's principal value of largest size. A coupling is the size of eQVzz/h, for the isotope's tabulated quadrupole moment Q (Stone, IAEA, INDC(NDS)-0833, 2021)."], "caution": "Some of these results are doubtful; see the notes after them.", "values": {"sites": {"Ba": {"Vzz_1e21_V_per_m2": -2.68, "asymmetry": 0.64, "Vzz_axis": "along a", "isotope": "137Ba", "quadrupole_coupling_size_MHz": 15.3, "highest_NQR_line_MHz": 8.14}, "Si": {"Vzz_1e21_V_per_m2": -3.14, "asymmetry": 0.99}}}, "structure": {"cell": {"a": 5.063, "b": 12.053, "c": 4.146}, "sites": [["Ba", "4c", 0, 0.1392, 0.25], ["Si", "4c", 0, 0.4425, 0.25]], "relaxed_in": "r²SCAN", "starting_structure": "a measured one from the Crystallography Open Database"}, "ground_state": {"method": "r²SCAN", "program": "dft", "energy_above_hull_meV_per_atom": 0, "magnetic_order": "none"}, "notes_on_the_results": {"notes": ["At Si, a coarser mesh of k-points may change the gradient by up to a quarter, or by 0.04 × 10²¹ V/m² where it is small.", "Where the asymmetry is near 1, Vzz's sign and axis say little.", "The remaining notes are on the crystal's structure and ground state.", "Learned potentials relaxed some other structures of this formula and put them higher, and DFT didn't calculate them, so one may still be lower."]}, "run_times": {"this_property": ["r²SCAN single point with electric field gradients, 2 runs (4 atoms): 5 s (3,072 k-points) and 19 s (8,232 k-points) on 16 vCPUs."]}}